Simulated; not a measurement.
{"formula": "NiRh2Ir9", "space_group": "P4/mmm", "property": "magnetic ground state among collinear orders", "method": {"name": "r²SCAN", "program": "dft", "known_error": "On metals of V to Ni other than oxides and halides in our tests, it told rightly whether a magnet has a net moment or is an antiferromagnet in 82 of 96, made strong magnets' net moments 14% too large on average, and gave moments to 13 of 22 that have no magnetic order. Its competing phases and elements may have used any of our builds. Put on one zero, their energies agreed within 0.13 meV per atom in nine of ten, but about one magnetic run in fifty ended in another state."}, "notes": ["The moments are spins alone, and a site's is that within a sphere whose radius is about 0.4 of its atom's shortest bond.", "A label such as Ir1 counts that element's sites, in the structure's order.", "The values with spin–orbit coupling rest on a further run, with no atom moved and the spins started along c. All the others leave it out.", "The polarisation is averaged over about 0.1 eV.", "Moments that are too large can reverse the polarisation's sign, as they do in iron.", "In our tests r²SCAN made most magnetic metals' net moments too large, a few by over half. A weak moment can be several times too large, and even a large one may not be real."], "caution": "Some of these results are doubtful; see the notes after them.", "values": {"magnetic_order": "ferromagnetic", "kind_of_order_is_decided_in_this_method": false, "net_moment_μB_per_formula_unit": 2.06, "magnetisation_T": 0.14, "site_moments_μB": {"Ni": 0.86, "Ir1": 0.39, "Ir2": -0.07, "Ir3": 0.05, "Ir4": 0.22}, "spin_polarisation_at_fermi_level_percent": 13, "with_spin_orbit": {"sizes_of_spin_moments_μB": {"Ni": 0.77, "Ir": {"from": 0.05, "to": 0.33}}, "net_spin_moment_μB_per_formula_unit": 1.91}, "without_it_on_the_same_k_points": {"sizes_of_spin_moments_μB": {"Ni": 0.87, "Ir": {"from": 0.06, "to": 0.39}}, "net_spin_moment_μB_per_formula_unit": 2.3}, "list_of_orders": [{"order": "parallel spins", "energy_meV_per_magnetic_atom": 0}, {"order": "spins opposed in none of the Ni–Ni pairs at 3.82 Å and all at 11.42 Å", "energy_meV_per_magnetic_atom": 7.4}, {"order": "spins opposed in all of the Ni–Ni pairs at 3.82 Å and none at 11.42 Å (no moment on Ir)", "energy_meV_per_magnetic_atom": 34}, {"order": "spins opposed in all of the Ni–Ni pairs at 3.82 Å and all at 11.42 Å (no moment on Ir)", "energy_meV_per_magnetic_atom": 34}]}, "structure": {"cell": {"a": 3.821, "c": 11.417}, "sites": [["Ni", "1a", 0, 0, 0], ["Rh", "2g", 0, 0, 0.331], ["Ir", "1c", 0.5, 0.5, 0], ["Ir", "2e", 0, 0.5, 0.5], ["Ir", "2h", 0.5, 0.5, 0.3326], ["Ir", "4i", 0, 0.5, 0.1639]], "relaxed_in": "r²SCAN", "starting_structure": "a calculated one from the Alexandria database"}, "ground_state": {"method": "r²SCAN", "program": "dft", "energy_above_hull_meV_per_atom": 40}, "notes_on_the_results": {"notes": ["By their coarse meshes of k-points, the list's energies can be several meV off.", "The magnetic order is undecided, since the lowest states are too close to rank with confidence. One of them has opposed spins and no net moment, and the values are for another.", "This is the lowest state found from 11 collinear starts. The list's distances and energies, per Ni, are from rougher runs with fewer k-points, on the structure relaxed from parallel spins. With the full k-points, and relaxed only where that promised a gain, the best other state lies within 0.1 meV per Ni of it. The list leaves out further states, from +48 up."]}}